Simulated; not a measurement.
{"formula": "NiGa2O4", "space_group": "P4_122", "property": "electric field gradients and quadrupole couplings", "method": {"name": "r²SCAN+U (U = 2.4 eV on Ni)", "program": "our DFT code", "known_error": "In our tests on 74 crystals, none a known magnet or with a U, 83 quadrupole couplings lay typically 10% from the measured ones, but small ones can be far off, and in four salts with nearly degenerate d orbitals Fe's Mössbauer splittings were mostly 1.6 to 3 times too large."}, "notes": ["The gradients are for atoms at rest. Vzz is the tensor's principal value of largest size. A coupling is the size of eQVzz/h, for the isotope's tabulated quadrupole moment Q (Stone, IAEA, INDC(NDS)-0833, 2021). A site's number counts its element's sites in the structure's order.", "The gradient at Ni is less sure than the known error says. In our repeats of gradients over 0.3 × 10²¹ V/m² that passed our other checks, our DFT code's and VASP's sizes differed by over a quarter at 17 of 48 sites of Ni and 12 of 44 of Ir, against 4% of all others.", "The gradients are those of the magnetic state, whose order, uneven filling of the orbitals or slight distortion can give a site a gradient or an asymmetry that the structure's symmetry forbids. Where it makes a site's atoms differ, the largest is given. An NQR line leaves out the hyperfine field of that order, which would split it.", "The remaining notes are on the crystal's structure and ground state.", "In our tests on oxides of divalent Mn or Ni, the gap in r²SCAN with a U was mostly too narrow, by up to 1.8 eV.", "r²SCAN+U can choose the wrong magnetic order, or give one to a crystal that really has none."], "caution": "Some of these results are doubtful; see the notes after them.", "values": {"sites": {"Ni": {"Vzz_1e21_V_per_m2": 0.056, "asymmetry": 0.72, "isotope": "61Ni", "quadrupole_coupling_size_MHz": 0.22, "highest_NQR_line_MHz": 0.119}, "Ga1": {"Vzz_1e21_V_per_m2": -0.94, "asymmetry": 0.8, "Vzz_axis": "at right angles to c", "isotope": "69Ga", "quadrupole_coupling_size_MHz": 3.88, "highest_NQR_line_MHz": 2.14}, "Ga2": {"Vzz_1e21_V_per_m2": -1.78, "asymmetry": 0.97, "isotope": "69Ga", "quadrupole_coupling_size_MHz": 7.35, "highest_NQR_line_MHz": 4.21}, "O1": {"Vzz_1e21_V_per_m2": 6.76, "asymmetry": 0.37, "isotope": "17O", "quadrupole_coupling_size_MHz": 4.19, "highest_NQR_line_MHz": 1.22}, "O2": {"Vzz_1e21_V_per_m2": 6.06, "asymmetry": 0.48, "isotope": "17O", "quadrupole_coupling_size_MHz": 3.75, "highest_NQR_line_MHz": 1.08}}}, "structure": {"cell": {"a": 5.85, "c": 8.252}, "sites": [["Ni", "4a", 0, 0.2445, 0], ["Ga", "4b", 0.5, 0.242, 0], ["Ga", "4c", 0.2536, 0.2536, 0.375], ["O", "8d", 0.0104, 0.2589, 0.7503], ["O", "8d", 0.259, 0.4862, 0.9901]], "relaxed_in": "r²SCAN+U (U = 2.4 eV on Ni)", "starting_structure": "a calculated one from the Open Quantum Materials Database"}, "ground_state": {"method": "r²SCAN+U", "program": "our DFT code", "energy_above_hull_meV_per_atom": 0, "magnetic_order": "antiferromagnetic"}, "notes_on_the_results": {"notes": ["By Löwdin's projections, Ga1's p orbital along the axis of Vzz holds 0.43 electrons, and the two across it 0.45 each on average; Ga2's p orbital along the axis of Vzz holds 0.42 electrons, and the two across it 0.42 each on average. These counts move charge from anions to cations, so they compare only between sites with like neighbours, and to about 0.03 electron. In our tests an imbalance of under 0.2 electron followed the gradient poorly.", "Where the asymmetry is near 1, Vzz's sign and axis say little."]}, "run_times": {"this_property": ["Our DFT code, r²SCAN+U single point with electric field gradients (56 atoms, 96 k-points, spin-polarised): 76 s on 16 vCPUs (AMD EPYC).", "Our DFT code, r²SCAN+U single point (56 atoms, 96 k-points, spin-polarised): 89 s on 16 vCPUs (AMD EPYC).", "Together these used 44 vCPU-minutes."]}}